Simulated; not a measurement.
{"material": "amorphous SiO₂/largely crystalline HfO₂ with an oxide layer of 50% Ba and 50% Ga", "family": "dipole layers between amorphous silica and largely crystalline hafnia", "design": {"dopant": "Ga", "codopant": "Ba", "share": 50}, "added_cations_1e14_per_cm2": {"Ba": 3.63, "Ga": 3.63}, "method": "Learned potentials made this structure. NEP89 quenched the two films, and PET-MAD relaxed them, and then, with every mass set to 25 u, melted the middle of the stack at 5000 K, held it at 3200 K for 4.5 ps, cooled it to 1400 K in 9 ps and then to 100 K, and relaxed it. r²SCAN at 500 eV (PAW, Γ point, dipole correction) then relaxed it for up to 12 steps, towards 0.12 eV/Å. Atoms tagged 0 stayed where the potentials put them, and those tagged 2 moved as one body. The undoped stacks' and crystalline oxides' values were calculated beforehand in the DFT code, with the same PAW files. A threshold shift is the vacuum step of a blank, which is the same stack with a layer of HfO₂, less this stack's.", "check_against_measurements": "This method missed its check: for six elements, differences between mean shifts were 0.32 V off, where 0.25 was allowed and predicting no change gives 0.44. That supports a large change's direction, and not its size. The other quantities are unchecked. No measured shift was compared for Ba. No measured shift was compared for Ga.", "limits": "There is no silicon channel, gate metal or fixed charge, and the layer was put at the interface by hand. The potentials have no explicit long-range electrostatics. PET-MAD's energies favour large dipoles more than r²SCAN's do, so it probably exaggerates differences between layers. The slab's free faces can set its gap. The melt's height is fixed by an assumed volume for each oxide, which the added thickness mostly repeats.", "note": "This is one small glass. Its step scatters from glass to glass by 0.6 to 1.2 V, depending on the layer, so only the mean of many is a prediction. A state's shares are as the DFT code divides it among the atoms, and another division would give other shares.", "zero_of_the_shifts": "The blank only adds HfO₂ to HfO₂, which should shift nothing, yet its vacuum step lies 0.26 ± 0.05 V from that of the stack with no layer, for an unknown cause. So the zero of these shifts is unsure by about that much, and those from the blank were mostly more negative than the measured ones.", "threshold_shift_of_all_cells_V": {"mean": -0.695, "standard_error": 0.082, "cells": 128, "mean_from_the_stack_with_no_layer": -0.43}, "r2SCAN": {"vacuum_step_hafnia_less_silica_eV": -0.516, "slab_gap_eV": 4.04, "highest_filled_state_shares": {"O": 0.95, "Si": 0.0, "Hf": 0.04, "Ga": 0.0, "Ba": 0.0}, "lowest_empty_state_shares": {"O": 0.6, "Si": 0.05, "Hf": 0.09, "Ga": 0.14, "Ba": 0.13}, "threshold_shift_V": -0.823, "largest_force_left_eV_per_angstrom": 0.657, "dopants": {"Ba": {"effective_coordination_number": 5.22, "oxygen_bond_angstrom": 2.674, "share_of_its_oxygens_on_Si": 0.4, "share_of_its_oxygens_on_Hf": 0.55}, "Ga": {"effective_coordination_number": 3.98, "oxygen_bond_angstrom": 1.858, "share_of_its_oxygens_on_Si": 0.46, "share_of_its_oxygens_on_Hf": 0.38}}, "Si_O_Si_bridges": 44, "oxygens_on_one_Si": 8, "O_O_bonds": 0}, "structure_from_the_learned_potentials": {"cell_angstrom": [10.5, 10.5, 30.0], "elements": "O Si O O O O Si O O O Si O O O Si O O Si O Si O Si O O O Si O Si Si O Si Si O O O O Si O O O O O Si O O O O O Si Si Si Si O O O O O O O O Si O O Si Si Si O O Si O Si O Hf O O O Hf Hf Hf O O O Hf Hf O O O Hf Hf O O Hf O O O O Hf O O Hf Hf Hf O O O O O O Hf O Hf O O O O O Hf O Hf Hf O Hf O Hf O O O O O O Hf O Hf O O O O O Hf Hf O O O O Ga O Ba Ga O Ga O Ba O O O Ba Ba Ga O O O O", "tags": "101011110110010110111010100010111101110000100001001010100100000101101100222222211122122112121111122112221122211121212121212121212211221212111211111111111111111111", "positions_angstrom": [[6.495, 1.903, 14.452], [9.276, 6.598, 9.19], [1.008, 10.175, 10.026], [2.996, 5.014, 5.472], [7.128, 1.699, 11.693], [7.616, 8.082, 12.527], [9.45, 4.315, 13.134], [9.018, 0.205, 10.74], [1.563, 6.036, 7.203], [8.663, 6.381, 10.673], [0.055, 0.464, 11.083], [9.256, 2.443, 7.757], [2.486, 1.594, 9.197], [4.874, 8.185, 12.639], [8.118, 1.306, 7.646], [6.489, 9.823, 10.96], [4.094, 5.522, 12.464], [5.619, 5.34, 8.744], [2.953, 0.418, 11.625], [2.552, 0.225, 10.068], [8.036, 3.544, 13.285], [3.418, 9.474, 7.727], [2.016, 4.89, 13.662], [8.483, 7.932, 8.671], [7.805, 10.443, 15.769], [4.455, 5.193, 6.175], [5.246, 6.572, 5.813], [1.819, 4.564, 6.54], [6.411, 0.287, 15.036], [4.248, 5.209, 7.833], [2.038, 0.309, 12.984], [0.724, 3.574, 10.674], [2.145, 7.112, 12.314], [10.034, 4.19, 11.616], [0.328, 7.123, 9.136], [6.706, 5.734, 12.366], [6.234, 9.008, 12.397], [2.016, 4.506, 11.068], [0.644, 3.569, 9.044], [4.739, 2.2, 7.89], [10.146, 8.079, 6.762], [4.772, 8.794, 7.151], [8.064, 6.585, 12.16], [6.522, 4.073, 8.224], [7.016, 1.912, 6.612], [3.622, 9.763, 9.329], [6.17, 6.789, 8.271], [5.163, 0.132, 15.993], [5.922, 2.996, 7.133], [5.887, 7.631, 6.898], [7.444, 0.593, 10.56], [8.675, 8.676, 7.246], [2.596, 9.679, 13.966], [8.685, 10.321, 7.294], [0.58, 2.015, 11.099], [0.257, 4.085, 6.437], [2.465, 3.141, 7.061], [9.097, 5.929, 13.257], [2.119, 8.528, 7.58], [7.323, 1.287, 9.061], [10.026, 3.853, 7.89], [3.101, 0.407, 6.994], [5.366, 3.873, 5.873], [5.435, 4.93, 11.852], [0.922, 7.451, 7.642], [6.802, 2.564, 12.994], [5.513, 3.472, 12.569], [9.201, 5.213, 8.291], [2.457, 5.54, 12.278], [5.344, 5.074, 10.276], [3.167, 1.871, 7.741], [7.318, 8.254, 6.408], [9.839, 2.437, 22.998], [8.484, 9.44, 24.458], [3.234, 5.936, 24.468], [8.484, 5.936, 24.46], [9.852, 5.935, 22.991], [7.183, 4.184, 24.097], [9.852, 9.438, 22.99], [9.683, 4.228, 18.972], [4.659, 7.705, 18.934], [6.874, 0.787, 18.825], [1.937, 7.686, 24.098], [7.189, 7.687, 24.09], [10.274, 3.635, 14.345], [8.426, 0.7, 22.508], [6.034, 2.438, 24.526], [0.408, 2.412, 19.198], [8.294, 7.782, 20.326], [3.176, 4.179, 22.517], [4.361, 5.89, 20.816], [1.93, 0.688, 24.105], [0.485, 10.47, 12.57], [4.359, 0.718, 18.91], [4.346, 9.447, 20.84], [2.032, 7.255, 18.589], [5.72, 9.515, 19.242], [0.782, 2.437, 24.528], [5.705, 4.184, 22.713], [5.669, 2.422, 19.338], [3.046, 4.221, 20.396], [4.6, 5.937, 22.996], [0.456, 4.184, 22.715], [6.044, 5.942, 24.518], [1.633, 0.746, 18.786], [0.302, 2.607, 17.126], [3.188, 7.689, 22.514], [5.704, 0.691, 22.714], [4.588, 2.438, 23.005], [9.588, 2.405, 20.822], [2.957, 0.651, 20.384], [1.822, 5.92, 20.694], [6.045, 9.435, 24.52], [7.154, 6.005, 20.197], [5.715, 7.688, 22.702], [9.805, 7.685, 18.889], [7.183, 0.689, 24.097], [9.607, 0.694, 18.836], [4.599, 9.438, 22.997], [0.404, 9.533, 18.959], [3.226, 2.44, 24.486], [3.135, 7.596, 20.326], [8.427, 4.178, 22.509], [8.222, 4.205, 20.353], [0.793, 5.94, 24.522], [1.867, 9.312, 20.355], [3.233, 9.44, 24.47], [4.352, 2.46, 20.878], [0.456, 0.691, 22.714], [3.175, 0.7, 22.519], [5.708, 5.852, 18.775], [2.136, 1.662, 13.848], [1.931, 4.184, 24.104], [8.476, 2.438, 24.477], [2.568, 3.516, 15.894], [0.467, 7.687, 22.705], [9.576, 5.983, 20.856], [8.439, 7.689, 22.504], [8.246, 0.701, 20.41], [0.428, 5.942, 19.232], [9.6, 9.475, 20.781], [0.792, 9.434, 24.521], [4.444, 4.16, 18.836], [7.039, 9.5, 20.756], [3.213, 8.024, 13.543], [6.166, 6.046, 16.915], [2.76, 0.596, 16.346], [1.581, 3.29, 14.325], [0.866, 9.062, 17.005], [1.753, 7.451, 16.702], [6.969, 3.874, 18.682], [4.515, 5.133, 15.239], [6.358, 10.055, 13.593], [1.878, 2.453, 20.62], [7.068, 2.45, 20.777], [8.398, 2.308, 16.608], [8.239, 7.926, 16.364], [1.235, 4.176, 16.94], [3.004, 7.28, 15.335], [0.59, 5.912, 16.918], [1.695, 4.2, 18.782], [7.195, 8.226, 18.615]]}, "structure_after_r2SCAN": {"cell_angstrom": [10.5, 10.5, 30.0], "elements": "O Si O O O O Si O O O Si O O O Si O O Si O Si O Si O O O Si O Si Si O Si Si O O O O Si O O O O O Si O O O O O Si Si Si Si O O O O O O O O Si O O Si Si Si O O Si O Si O Hf O O O Hf Hf Hf O O O Hf Hf O O O Hf Hf O O Hf O O O O Hf O O Hf Hf Hf O O O O O O Hf O Hf O O O O O Hf O Hf Hf O Hf O Hf O O O O O O Hf O Hf O O O O O Hf Hf O O O O Ga O Ba Ga O Ga O Ba O O O Ba Ba Ga O O O O", "tags": "101011110110010110111010100010111101110000100001001010100100000101101100222222211122122112121111122112221122211121212121212121212211221212111211111111111111111111", "positions_angstrom": [[6.716, 1.874, 14.419], [9.276, 6.598, 9.19], [1.061, 10.262, 10.214], [2.996, 5.014, 5.472], [7.044, 1.833, 11.641], [7.835, 8.129, 12.592], [9.616, 4.353, 12.981], [9.181, 0.605, 10.894], [1.563, 6.036, 7.203], [8.612, 6.391, 10.648], [0.234, 0.708, 11.255], [9.256, 2.443, 7.757], [2.486, 1.594, 9.197], [5.119, 8.243, 12.339], [8.118, 1.306, 7.646], [6.802, 9.877, 10.972], [4.039, 5.525, 12.48], [5.619, 5.34, 8.744], [3.155, 0.587, 11.576], [2.613, 0.263, 10.095], [8.173, 3.607, 13.219], [3.418, 9.474, 7.727], [1.584, 5.283, 13.374], [8.483, 7.932, 8.671], [8.563, 10.54, 15.233], [4.455, 5.193, 6.175], [5.246, 6.572, 5.813], [1.819, 4.564, 6.54], [7.012, 0.29, 14.98], [4.248, 5.209, 7.833], [2.332, 0.624, 12.999], [0.842, 3.733, 10.634], [2.373, 7.42, 12.096], [10.014, 4.275, 11.407], [0.328, 7.123, 9.136], [6.682, 5.864, 12.412], [6.488, 9.073, 12.366], [2.059, 4.78, 10.913], [0.644, 3.569, 9.044], [4.739, 2.2, 7.89], [10.146, 8.079, 6.762], [4.772, 8.794, 7.151], [8.113, 6.605, 12.166], [6.522, 4.073, 8.224], [7.016, 1.912, 6.612], [3.622, 9.763, 9.329], [6.17, 6.789, 8.271], [6.145, 0.102, 16.334], [5.922, 2.996, 7.133], [5.887, 7.631, 6.898], [7.584, 0.743, 10.591], [8.675, 8.676, 7.246], [3.035, 9.987, 13.879], [8.685, 10.321, 7.294], [0.877, 2.213, 11.204], [0.257, 4.085, 6.437], [2.465, 3.141, 7.061], [9.184, 5.941, 13.209], [2.119, 8.528, 7.58], [7.323, 1.287, 9.061], [10.026, 3.853, 7.89], [3.101, 0.407, 6.994], [5.366, 3.873, 5.873], [5.42, 4.999, 11.889], [0.922, 7.451, 7.642], [6.898, 2.665, 12.996], [5.595, 3.597, 12.696], [9.201, 5.213, 8.291], [2.451, 5.818, 12.161], [5.396, 5.102, 10.298], [3.167, 1.871, 7.741], [7.318, 8.254, 6.408], [10.861, 3.267, 22.464], [9.506, 10.271, 23.925], [4.255, 6.767, 23.934], [9.506, 6.766, 23.926], [10.874, 6.766, 22.457], [8.204, 5.014, 23.564], [10.874, 10.268, 22.456], [10.677, 5.044, 18.492], [5.466, 8.497, 18.339], [7.834, 1.645, 18.223], [2.959, 8.516, 23.564], [8.211, 8.517, 23.556], [10.512, 3.522, 14.023], [9.447, 1.531, 21.974], [7.056, 3.269, 23.992], [1.368, 3.223, 18.659], [9.202, 8.588, 19.829], [4.198, 5.009, 21.983], [5.372, 6.738, 20.277], [2.951, 1.519, 23.572], [0.732, 10.776, 12.748], [5.286, 1.65, 18.351], [5.362, 10.291, 20.223], [2.782, 8.285, 18.168], [6.618, 10.289, 18.462], [1.804, 3.267, 23.994], [6.726, 5.014, 22.18], [6.658, 3.281, 18.827], [4.05, 5.062, 19.845], [5.622, 6.767, 22.462], [1.478, 5.014, 22.181], [7.066, 6.772, 23.984], [2.579, 1.522, 18.28], [1.193, 3.436, 16.554], [4.21, 8.519, 21.98], [6.725, 1.521, 22.18], [5.609, 3.268, 22.471], [10.592, 3.207, 20.286], [3.951, 1.497, 19.862], [2.833, 6.743, 20.162], [7.067, 10.265, 23.986], [8.134, 6.79, 19.842], [6.736, 8.518, 22.168], [10.655, 8.484, 18.381], [8.204, 1.52, 23.563], [10.573, 1.472, 18.318], [5.621, 10.269, 22.464], [1.387, 10.274, 18.532], [4.247, 3.27, 23.952], [4.086, 8.459, 19.828], [9.448, 5.008, 21.975], [9.212, 5.0, 19.859], [1.814, 6.77, 23.988], [2.847, 10.175, 19.949], [4.255, 10.27, 23.936], [5.35, 3.316, 20.356], [1.478, 1.521, 22.181], [4.196, 1.531, 21.985], [6.738, 6.761, 18.354], [2.559, 2.036, 13.746], [2.953, 5.014, 23.57], [9.498, 3.269, 23.943], [3.287, 4.271, 15.268], [1.488, 8.518, 22.171], [10.573, 6.801, 20.358], [9.461, 8.519, 21.97], [9.195, 1.494, 19.877], [1.357, 6.763, 18.775], [10.584, 10.283, 20.272], [1.814, 10.264, 23.987], [5.412, 5.012, 18.274], [8.021, 10.319, 20.038], [3.52, 8.318, 13.258], [7.172, 6.766, 16.459], [3.758, 1.268, 16.002], [1.881, 3.67, 14.195], [1.699, 9.938, 16.504], [2.479, 8.288, 16.279], [7.937, 4.76, 18.252], [5.404, 5.803, 15.088], [6.42, 10.01, 13.67], [2.866, 3.307, 20.038], [8.057, 3.23, 20.263], [9.35, 2.298, 16.146], [9.266, 8.111, 15.914], [2.111, 5.049, 16.43], [3.634, 7.672, 15.017], [1.351, 6.742, 16.515], [2.679, 5.066, 18.216], [7.983, 8.738, 18.13]]}, "run_times": ["melt and quench of 2 cells with the learned potential PET-MAD, 64 runs (162 atoms): 2,363 to 5,085 s each on 4 vCPUs (AMD EPYC, Intel Xeon).", "r²SCAN relaxation, 128 runs (162 atoms): 105 to 721 s each on 16 vCPUs (AMD EPYC, Intel Xeon).", "HSE06 single point, 4 runs (162 atoms): 420 to 1,134 s each on 16 vCPUs (AMD EPYC, Intel Xeon)."]}